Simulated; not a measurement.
{"material": "amorphous Si₃N₄ on SiGe₃", "family": "amorphous insulators on silicon, germanium and other cubic channels", "design": {"channel": "SiGe3", "host": "Si", "guest": null, "share": 0.4, "nitrogen": 1}, "what": "one periodic stack of amorphous Si₃N₄ and SiGe₃(001), with two interfaces", "formula": "Ge64N104Si94", "method": "A stack is periodic, with two abrupt interfaces on SiGe₃(001), and has no native oxide, interlayer, hydrogen or fixed charge. The insulator has just enough extra anions to take the electrons of the faces' cut bonds. The channel is an unstrained, ordered cell of eight atoms, and not a random alloy. The insulator was melted and quenched between the faces by the learned potential PET-MAD, with every mass set to 25 u, under restraints that keep the channel whole, its back bonds free of anions, the anions apart and the film unpolarised. Then r²SCAN relaxed it for up to about eight steps at one k-point, with the channel's inner planes held, and lined up the two sides by the potentials at their atoms. The insulator's edges are medians over 4 cells of the glass alone, which PET-MAD quenched and r²SCAN relaxed. They are from PBE0 with 1/ε∞ of exact exchange, in one snapshot of PET-MAD's zero-point and 300 K vibrations. The channel's edges are HSE06's at r²SCAN's lattice, with the valence edge raised as spin–orbit coupling raises r²SCAN's. The code is our DFT code, but for the channel's lattice and spin–orbit shift and the glass's ε∞, which are VASP's.", "check_against_measurements": {"summary": "This method failed its check, against internal photoemission from one group on 12 channels and photoemission from seven groups on silicon. Between channels, a change in the insulator's conduction edge over the channel's valence edge was 0.68 eV off (root mean square), where 0.5 was allowed and predicting no change gives 0.70. A change of insulator was 0.69 eV off for electrons, against 0.64, and 0.87 for holes, against 0.92. Without silica, both were about twice as far off as predicting no change. Against internal photoemission, the conduction edges of insulators other than silica lay 0.5 eV too low on silicon, on average, and 0.5 eV too high on germanium. Barriers for holes were 0.7 eV too high on average, and Al₂O₃'s and HfO₂'s on silicon 0.9 to 2.3 eV too high. Nine of the alloy channels weren't compared, SiGe among them. The channel's gap, which the barrier for electrons subtracts, is unchecked, as are the density, the permittivity and the bonds.", "properties": {}}, "caveats": ["The potential feels no long-range field, and it sets where the ions near the interface end up, and so the interface's dipole. Melting eight pairs again in r²SCAN moved their mean barriers by up to 0.7 eV, and the standard errors leave that out.", "A stack has a gap if r²SCAN gives it over 0.3 eV at its one k-point. The others are averaged in, and the mean is unsound if they are the majority.", "By our own rule, a cell is partly crystallised if its cations' strongest Bragg peak is over half a perfect crystal's. Glassy ones have 0.15 to 0.4 of it, and some lie between.", "The hybrid's gaps of these glasses can miss those of real films by about 2 eV either way. Silica's is 9.9 eV against a measured 8.9 (Afanas'ev and Stesmans, 2000)."], "this_stack": {"electron_barrier_ev": null, "hole_barrier_ev": null, "r2scan_gap_at_one_k_point_ev": 0.053}, "mean_of_all_stacks": {"electron_barrier_ev": null, "hole_barrier_ev": null, "percent_with_a_gap": 0.0}, "partly_crystallised": false, "strongest_bragg_peak_of_the_cations": 0.146, "mean_atom_of_the_channel_faces": {"bonds_to_insulator_anions": 1.812, "bonds_to_insulator_cations": 0.438, "bonds_along_the_face": 0.125, "share_with_under_four_bonds": 0.125}, "largest_force_left_ev_angstrom": 0.494, "quench_ps": 13.8, "structure_from_learned_potential": {"lattice_angstrom": [[11.229, 0.0, 0.0], [0.0, 11.229, 0.0], [0.0, 0.0, 32.95]], "sites_fractional": [["Ge", 0.9861, 0.9772, 0.4212], ["Ge", 0.2533, 0.2399, 0.4237], ["Ge", 0.9997, 0.4874, 0.4169], ["Ge", 0.2757, 0.7818, 0.433], ["Ge", 0.4879, 0.9923, 0.4231], ["Ge", 0.7794, 0.2769, 0.4323], ["Ge", 0.3681, 0.436, 0.4367], ["Ge", 0.7912, 0.7525, 0.4267], ["Ge", 0.3767, 0.1222, 0.377], ["Ge", 0.3704, 0.6192, 0.3888], ["Ge", 0.8712, 0.13, 0.3859], ["Ge", 0.88, 0.6231, 0.3753], ["Si", 0.132, 0.3625, 0.3805], ["Si", 0.135, 0.8729, 0.384], ["Si", 0.6162, 0.3733, 0.3987], ["Si", 0.638, 0.871, 0.3889], ["Si", 0.2467, 0.9973, 0.3399], ["Si", 0.2486, 0.5006, 0.3418], ["Si", 0.7479, 0.9988, 0.3438], ["Si", 0.7359, 0.4964, 0.3443], ["Ge", 0.9983, 0.2467, 0.3404], ["Ge", 0.0084, 0.7554, 0.3395], ["Ge", 0.508, 0.2599, 0.3437], ["Ge", 0.5059, 0.7474, 0.3451], ["Ge", 0.1264, 0.1236, 0.2982], ["Ge", 0.3736, 0.3764, 0.2982], ["Ge", 0.1264, 0.6236, 0.2982], ["Ge", 0.3736, 0.8764, 0.2982], ["Ge", 0.6264, 0.1236, 0.2982], ["Ge", 0.8736, 0.3764, 0.2982], ["Ge", 0.6264, 0.6236, 0.2982], ["Ge", 0.8736, 0.8764, 0.2982], ["Ge", 0.0014, 0.9986, 0.2546], ["Ge", 0.2486, 0.2514, 0.2546], ["Ge", 0.0014, 0.4986, 0.2546], ["Ge", 0.2486, 0.7514, 0.2546], ["Ge", 0.5014, 0.9986, 0.2546], ["Ge", 0.7486, 0.2514, 0.2546], ["Ge", 0.5014, 0.4986, 0.2546], ["Ge", 0.7486, 0.7514, 0.2546], ["Ge", 0.3736, 0.1236, 0.212], ["Ge", 0.3736, 0.6236, 0.212], ["Ge", 0.8736, 0.1236, 0.212], ["Ge", 0.8736, 0.6236, 0.212], ["Si", 0.1264, 0.3764, 0.212], ["Si", 0.1264, 0.8764, 0.212], ["Si", 0.6264, 0.3764, 0.212], ["Si", 0.6264, 0.8764, 0.212], ["Si", 0.2486, 0.9986, 0.1704], ["Si", 0.2486, 0.4986, 0.1704], ["Si", 0.7486, 0.9986, 0.1704], ["Si", 0.7486, 0.4986, 0.1704], ["Ge", 0.0014, 0.2514, 0.1704], ["Ge", 0.0014, 0.7514, 0.1704], ["Ge", 0.5014, 0.2514, 0.1704], ["Ge", 0.5014, 0.7514, 0.1704], ["Ge", 0.1264, 0.1236, 0.1278], ["Ge", 0.3736, 0.3764, 0.1278], ["Ge", 0.1264, 0.6236, 0.1278], ["Ge", 0.3736, 0.8764, 0.1278], ["Ge", 0.6264, 0.1236, 0.1278], ["Ge", 0.8736, 0.3764, 0.1278], ["Ge", 0.6264, 0.6236, 0.1278], ["Ge", 0.8736, 0.8764, 0.1278], ["Ge", 0.0082, 0.9956, 0.081], ["Ge", 0.2503, 0.249, 0.0851], ["Ge", 0.0077, 0.4988, 0.0845], ["Ge", 0.2489, 0.7512, 0.0792], ["Ge", 0.5062, 0.9942, 0.0817], ["Ge", 0.7517, 0.2412, 0.0844], ["Ge", 0.4915, 0.5059, 0.0862], ["Ge", 0.7522, 0.7508, 0.0852], ["Ge", 0.3774, 0.1273, 0.0423], ["Ge", 0.3681, 0.612, 0.0355], ["Ge", 0.8654, 0.1046, 0.0383], ["Ge", 0.8825, 0.6286, 0.0437], ["Si", 0.134, 0.3766, 0.0426], ["Si", 0.1405, 0.8871, 0.0329], ["Si", 0.6308, 0.3874, 0.051], ["Si", 0.6311, 0.8606, 0.0392], ["Si", 0.2692, 0.0263, 0.9897], ["Si", 0.2629, 0.4626, 0.9911], ["Si", 0.7672, 0.948, 0.9906], ["Si", 0.7513, 0.4987, 0.0086], ["Ge", 0.9657, 0.2811, 0.0098], ["Ge", 0.9844, 0.769, 0.9969], ["Ge", 0.4951, 0.2854, 0.0081], ["Ge", 0.5578, 0.6791, 0.0034], ["Si", 0.7403, 0.8363, 0.5628], ["N", 0.7131, 0.0241, 0.9508], ["N", 0.503, 0.2908, 0.5219], ["N", 0.2981, 0.089, 0.7006], ["Si", 0.149, 0.8349, 0.8034], ["N", 0.8615, 0.9249, 0.6575], ["N", 0.312, 0.5476, 0.8283], ["N", 0.0417, 0.3626, 0.7867], ["Si", 0.7236, 0.6487, 0.622], ["Si", 0.1222, 0.4927, 0.5754], ["Si", 0.9301, 0.8363, 0.6215], ["N", 0.0286, 0.1069, 0.8903], ["Si", 0.1049, 0.0581, 0.848], ["N", 0.6051, 0.2635, 0.6628], ["Si", 0.1151, 0.3896, 0.7385], ["N", 0.2278, 0.7023, 0.4785], ["N", 0.9849, 0.9469, 0.7276], ["Si", 0.4627, 0.2324, 0.5681], ["N", 0.0178, 0.7721, 0.5236], ["Si", 0.5368, 0.384, 0.682], ["Si", 0.1084, 0.4534, 0.9092], ["N", 0.3563, 0.6697, 0.7578], ["Si", 0.9372, 0.8884, 0.501], ["Si", 0.7075, 0.8266, 0.7798], ["N", 0.4675, 0.8756, 0.8223], ["Si", 0.3461, 0.7728, 0.5883], ["Si", 0.6011, 0.7024, 0.9137], ["N", 0.8214, 0.535, 0.5252], ["N", 0.5175, 0.6422, 0.8708], ["Si", 0.0904, 0.6611, 0.4977], ["N", 0.009, 0.6984, 0.9465], ["Si", 0.0901, 0.2763, 0.6671], ["Si", 0.201, 0.6492, 0.7474], ["N", 0.6538, 0.9812, 0.7746], ["Si", 0.4339, 0.0489, 0.9191], ["Si", 0.1447, 0.1076, 0.5108], ["Si", 0.6631, 0.1372, 0.6744], ["Si", 0.7309, 0.1288, 0.7576], ["N", 0.8191, 0.9304, 0.5318], ["Si", 0.1711, 0.2792, 0.7969], ["N", 0.8763, 0.1167, 0.7793], ["N", 0.2195, 0.2696, 0.7496], ["Si", 0.4495, 0.5118, 0.8492], ["N", 0.8162, 0.5263, 0.8375], ["Si", 0.635, 0.638, 0.7062], ["Si", 0.8735, 0.7398, 0.9257], ["N", 0.3155, 0.7032, 0.6337], ["N", 0.6211, 0.8405, 0.8907], ["Si", 0.5453, 0.9912, 0.6082], ["N", 0.5802, 0.5344, 0.5244], ["N", 0.2309, 0.7954, 0.8456], ["N", 0.1279, 0.2203, 0.5445], ["N", 0.4792, 0.097, 0.4687], ["N", 0.6062, 0.0021, 0.6606], ["N", 0.4491, 0.3267, 0.7224], ["N", 0.7938, 0.2293, 0.9156], ["N", 0.4936, 0.6772, 0.6891], ["Si", 0.1777, 0.7513, 0.6543], ["N", 0.2348, 0.0746, 0.6112], ["Si", 0.5671, 0.2161, 0.4803], ["Si", 0.8834, 0.415, 0.8575], ["Si", 0.9213, 0.0385, 0.6888], ["N", 0.5741, 0.2661, 0.9571], ["Si", 0.3397, 0.0398, 0.4806], ["Si", 0.5648, 0.3688, 0.7571], ["N", 0.7767, 0.5134, 0.6121], ["N", 0.5612, 0.6473, 0.6087], ["N", 0.0886, 0.2701, 0.6155], ["Si", 0.3813, 0.8296, 0.9443], ["N", 0.1664, 0.5118, 0.9547], ["N", 0.7107, 0.205, 0.4736], ["Si", 0.9175, 0.0366, 0.5544], ["N", 0.9878, 0.4221, 0.5679], ["N", 0.8514, 0.8646, 0.7924], ["Si", 0.5621, 0.7771, 0.8469], ["Si", 0.8842, 0.337, 0.9389], ["N", 0.7461, 0.6487, 0.9129], ["N", 0.652, 0.7382, 0.5363], ["N", 0.4879, 0.4574, 0.7956], ["Si", 0.8861, 0.8883, 0.8436], ["N", 0.4397, 0.8956, 0.7366], ["N", 0.1227, 0.6873, 0.7926], ["N", 0.2564, 0.7537, 0.9498], ["N", 0.786, 0.1091, 0.7057], ["N", 0.3415, 0.2939, 0.5899], ["N", 0.0523, 0.1197, 0.6748], ["N", 0.1821, 0.1012, 0.96], ["N", 0.1748, 0.9027, 0.6711], ["Si", 0.0788, 0.8181, 0.5711], ["Si", 0.6828, 0.9726, 0.8997], ["N", 0.8115, 0.008, 0.8694], ["Si", 0.3096, 0.295, 0.8793], ["Si", 0.3557, 0.5255, 0.7777], ["Si", 0.3, 0.6125, 0.5143], ["N", 0.9026, 0.8614, 0.4506], ["Si", 0.9394, 0.9772, 0.7751], ["N", 0.1719, 0.3152, 0.9002], ["Si", 0.664, 0.1643, 0.9344], ["Si", 0.1913, 0.0515, 0.6619], ["N", 0.0294, 0.3725, 0.6988], ["N", 0.1405, 0.5894, 0.8847], ["N", 0.3653, 0.4931, 0.4905], ["Si", 0.7109, 0.883, 0.6513], ["Si", 0.8565, 0.4923, 0.5725], ["N", 0.0066, 0.5823, 0.4647], ["Si", 0.8771, 0.1493, 0.8793], ["N", 0.8816, 0.2677, 0.8431], ["N", 0.4228, 0.403, 0.8876], ["Si", 0.4497, 0.3192, 0.9319], ["N", 0.7203, 0.7183, 0.669], ["N", 0.509, 0.7342, 0.953], ["N", 0.6643, 0.9006, 0.6007], ["N", 0.9519, 0.4294, 0.9037], ["N", 0.5303, 0.374, 0.4486], ["Si", 0.9574, 0.2335, 0.7994], ["N", 0.8232, 0.7497, 0.5965], ["N", 0.6227, 0.7382, 0.7469], ["N", 0.6524, 0.2503, 0.7676], ["N", 0.2996, 0.2684, 0.8278], ["N", 0.3771, 0.1926, 0.9107], ["Si", 0.9998, 0.264, 0.5734], ["N", 0.6895, 0.7401, 0.8234], ["N", 0.8393, 0.3927, 0.9847], ["N", 0.5766, 0.0851, 0.8986], ["N", 0.366, 0.9102, 0.4514], ["N", 0.7538, 0.6285, 0.4617], ["N", 0.0159, 0.0226, 0.5091], ["N", 0.3902, 0.9122, 0.8996], ["Si", 0.3114, 0.3923, 0.632], ["Si", 0.466, 0.7474, 0.7332], ["Si", 0.3273, 0.1277, 0.815], ["N", 0.2597, 0.0273, 0.8446], ["N", 0.2008, 0.9088, 0.7598], ["N", 0.8864, 0.1728, 0.5691], ["N", 0.619, 0.4811, 0.7151], ["Si", 0.7843, 0.6584, 0.8571], ["N", 0.2835, 0.0438, 0.5287], ["Si", 0.2945, 0.979, 0.5762], ["Si", 0.5055, 0.9601, 0.7787], ["Si", 0.6998, 0.6184, 0.5098], ["N", 0.0023, 0.2591, 0.9567], ["N", 0.2161, 0.1283, 0.4636], ["Si", 0.1136, 0.8685, 0.7172], ["N", 0.4207, 0.9079, 0.594], ["N", 0.0902, 0.1601, 0.8116], ["N", 0.252, 0.2973, 0.6688], ["N", 0.2123, 0.4867, 0.6126], ["Si", 0.1993, 0.6428, 0.84], ["Si", 0.1546, 0.6589, 0.9341], ["Si", 0.1071, 0.1874, 0.9291], ["N", 0.0582, 0.7418, 0.6195], ["N", 0.5314, 0.117, 0.5828], ["Si", 0.8691, 0.5261, 0.4764], ["N", 0.9919, 0.9353, 0.5868], ["Si", 0.3221, 0.9895, 0.7385], ["Si", 0.4457, 0.6191, 0.6455], ["N", 0.8486, 0.8348, 0.969], ["N", 0.3834, 0.3762, 0.9759], ["N", 0.1366, 0.7165, 0.7061], ["N", 0.4375, 0.4637, 0.6494], ["Si", 0.5398, 0.6481, 0.5578], ["Si", 0.5006, 0.4309, 0.5007], ["Si", 0.2084, 0.2128, 0.59], ["N", 0.4022, 0.0765, 0.7765], ["N", 0.1608, 0.5778, 0.5354], ["Si", 0.321, 0.2463, 0.7119], ["N", 0.2242, 0.8441, 0.57], ["N", 0.0312, 0.9383, 0.8227], ["N", 0.2207, 0.4991, 0.7491], ["N", 0.8841, 0.3995, 0.4471], ["Si", 0.3399, 0.894, 0.853], ["N", 0.401, 0.9738, 0.9682], ["N", 0.8919, 0.7667, 0.8733], ["N", 0.3932, 0.6769, 0.5499]]}, "structure_after_r2scan": {"lattice_angstrom": [[11.229, 0.0, 0.0], [0.0, 11.229, 0.0], [0.0, 0.0, 32.95]], "sites_fractional": [["Ge", 0.9879, 0.9876, 0.4303], ["Ge", 0.2663, 0.2446, 0.4206], ["Ge", 0.9978, 0.4822, 0.4153], ["Ge", 0.2709, 0.7814, 0.4306], ["Ge", 0.4942, 0.9853, 0.4226], ["Ge", 0.7766, 0.274, 0.4327], ["Ge", 0.3682, 0.4488, 0.4326], ["Ge", 0.7918, 0.7488, 0.4236], ["Ge", 0.3875, 0.1212, 0.3764], ["Ge", 0.3626, 0.6261, 0.3856], ["Ge", 0.8733, 0.1296, 0.3876], ["Ge", 0.8844, 0.6215, 0.3734], ["Si", 0.1326, 0.3603, 0.3797], ["Si", 0.1309, 0.8836, 0.3866], ["Si", 0.6201, 0.3751, 0.3986], ["Si", 0.6403, 0.8665, 0.3869], ["Si", 0.2489, 0.9994, 0.3408], ["Si", 0.2467, 0.5005, 0.3404], ["Si", 0.7508, 0.9997, 0.3436], ["Si", 0.7372, 0.4965, 0.3436], ["Ge", 0.9972, 0.2454, 0.3405], ["Ge", 0.0117, 0.7609, 0.3401], ["Ge", 0.5124, 0.2638, 0.343], ["Ge", 0.5048, 0.7476, 0.3437], ["Ge", 0.1264, 0.1236, 0.2982], ["Ge", 0.3736, 0.3764, 0.2982], ["Ge", 0.1264, 0.6236, 0.2982], ["Ge", 0.3736, 0.8764, 0.2982], ["Ge", 0.6264, 0.1236, 0.2982], ["Ge", 0.8736, 0.3764, 0.2982], ["Ge", 0.6264, 0.6236, 0.2982], ["Ge", 0.8736, 0.8764, 0.2982], ["Ge", 0.0014, 0.9986, 0.2546], ["Ge", 0.2486, 0.2514, 0.2546], ["Ge", 0.0014, 0.4986, 0.2546], ["Ge", 0.2486, 0.7514, 0.2546], ["Ge", 0.5014, 0.9986, 0.2546], ["Ge", 0.7486, 0.2514, 0.2546], ["Ge", 0.5014, 0.4986, 0.2546], ["Ge", 0.7486, 0.7514, 0.2546], ["Ge", 0.3736, 0.1236, 0.212], ["Ge", 0.3736, 0.6236, 0.212], ["Ge", 0.8736, 0.1236, 0.212], ["Ge", 0.8736, 0.6236, 0.212], ["Si", 0.1264, 0.3764, 0.212], ["Si", 0.1264, 0.8764, 0.212], ["Si", 0.6264, 0.3764, 0.212], ["Si", 0.6264, 0.8764, 0.212], ["Si", 0.2486, 0.9986, 0.1704], ["Si", 0.2486, 0.4986, 0.1704], ["Si", 0.7486, 0.9986, 0.1704], ["Si", 0.7486, 0.4986, 0.1704], ["Ge", 0.0014, 0.2514, 0.1704], ["Ge", 0.0014, 0.7514, 0.1704], ["Ge", 0.5014, 0.2514, 0.1704], ["Ge", 0.5014, 0.7514, 0.1704], ["Ge", 0.1264, 0.1236, 0.1278], ["Ge", 0.3736, 0.3764, 0.1278], ["Ge", 0.1264, 0.6236, 0.1278], ["Ge", 0.3736, 0.8764, 0.1278], ["Ge", 0.6264, 0.1236, 0.1278], ["Ge", 0.8736, 0.3764, 0.1278], ["Ge", 0.6264, 0.6236, 0.1278], ["Ge", 0.8736, 0.8764, 0.1278], ["Ge", 0.0061, 0.9969, 0.0808], ["Ge", 0.249, 0.2497, 0.0847], ["Ge", 0.0062, 0.5003, 0.0841], ["Ge", 0.2475, 0.7524, 0.0789], ["Ge", 0.5042, 0.9951, 0.0814], ["Ge", 0.7495, 0.242, 0.0842], ["Ge", 0.4895, 0.5064, 0.0859], ["Ge", 0.751, 0.7516, 0.0846], ["Ge", 0.375, 0.1272, 0.0407], ["Ge", 0.3648, 0.6121, 0.0344], ["Ge", 0.8603, 0.1044, 0.0372], ["Ge", 0.8793, 0.6281, 0.0423], ["Si", 0.1304, 0.3765, 0.0416], ["Si", 0.1367, 0.8887, 0.0316], ["Si", 0.6274, 0.3865, 0.05], ["Si", 0.6275, 0.8611, 0.0381], ["Si", 0.265, 0.0263, 0.9878], ["Si", 0.2575, 0.4618, 0.99], ["Si", 0.761, 0.9471, 0.9885], ["Si", 0.747, 0.4979, 0.0075], ["Ge", 0.9633, 0.2784, 0.0088], ["Ge", 0.98, 0.7689, 0.9951], ["Ge", 0.4909, 0.2864, 0.0064], ["Ge", 0.5527, 0.6813, 0.0023], ["Si", 0.7334, 0.8313, 0.559], ["N", 0.7076, 0.0233, 0.9486], ["N", 0.5022, 0.2886, 0.5182], ["N", 0.2922, 0.0863, 0.6978], ["Si", 0.1431, 0.8338, 0.8009], ["N", 0.856, 0.9251, 0.6531], ["N", 0.307, 0.5487, 0.8257], ["N", 0.0344, 0.3579, 0.7823], ["Si", 0.7182, 0.6468, 0.6187], ["Si", 0.1167, 0.489, 0.5718], ["Si", 0.9244, 0.8341, 0.618], ["N", 0.0233, 0.1067, 0.8882], ["Si", 0.0991, 0.0572, 0.8457], ["N", 0.5995, 0.2625, 0.6574], ["Si", 0.1095, 0.3875, 0.7354], ["N", 0.2257, 0.6991, 0.476], ["N", 0.9786, 0.9458, 0.7247], ["Si", 0.4574, 0.2327, 0.5644], ["N", 0.0143, 0.7691, 0.5213], ["Si", 0.5308, 0.3815, 0.6779], ["Si", 0.1022, 0.4522, 0.9078], ["N", 0.3505, 0.6678, 0.7542], ["Si", 0.9339, 0.8817, 0.4983], ["Si", 0.7028, 0.8247, 0.7774], ["N", 0.4614, 0.8742, 0.8196], ["Si", 0.3419, 0.7689, 0.5856], ["Si", 0.5961, 0.7022, 0.9117], ["N", 0.8167, 0.5347, 0.5229], ["N", 0.5122, 0.642, 0.8685], ["Si", 0.0882, 0.659, 0.4949], ["N", 0.0051, 0.6994, 0.9445], ["Si", 0.085, 0.2728, 0.6632], ["Si", 0.1945, 0.6476, 0.7448], ["N", 0.6481, 0.9791, 0.7714], ["Si", 0.4291, 0.0484, 0.9168], ["Si", 0.1457, 0.1029, 0.5044], ["Si", 0.6563, 0.1371, 0.6714], ["Si", 0.7238, 0.1249, 0.7549], ["N", 0.8142, 0.9286, 0.5282], ["Si", 0.1638, 0.2734, 0.7932], ["N", 0.8685, 0.1155, 0.7764], ["N", 0.2132, 0.2678, 0.7459], ["Si", 0.4426, 0.5118, 0.8473], ["N", 0.8112, 0.5258, 0.8354], ["Si", 0.6301, 0.6384, 0.7029], ["Si", 0.8689, 0.7396, 0.9238], ["N", 0.3094, 0.7001, 0.6309], ["N", 0.6152, 0.8398, 0.8883], ["Si", 0.5407, 0.9905, 0.603], ["N", 0.5772, 0.5304, 0.5209], ["N", 0.2246, 0.7943, 0.8433], ["N", 0.118, 0.2071, 0.5405], ["N", 0.4886, 0.0798, 0.471], ["N", 0.6005, 0.0038, 0.6552], ["N", 0.4447, 0.3219, 0.7181], ["N", 0.7879, 0.2295, 0.9136], ["N", 0.4882, 0.6753, 0.686], ["Si", 0.1725, 0.7501, 0.652], ["N", 0.23, 0.0695, 0.6081], ["Si", 0.5808, 0.1825, 0.4909], ["Si", 0.8759, 0.4143, 0.8562], ["Si", 0.9153, 0.0365, 0.6858], ["N", 0.5669, 0.2642, 0.955], ["Si", 0.3427, 0.0335, 0.4786], ["Si", 0.5573, 0.3675, 0.7537], ["N", 0.7731, 0.5118, 0.6094], ["N", 0.5568, 0.6437, 0.6057], ["N", 0.0815, 0.2645, 0.6111], ["Si", 0.3768, 0.8293, 0.9422], ["N", 0.1625, 0.5113, 0.953], ["N", 0.7149, 0.2037, 0.476], ["Si", 0.8957, 0.0315, 0.5559], ["N", 0.9821, 0.4173, 0.5638], ["N", 0.8469, 0.8632, 0.7897], ["Si", 0.5569, 0.7766, 0.8444], ["Si", 0.8793, 0.336, 0.9377], ["N", 0.7411, 0.649, 0.9106], ["N", 0.6445, 0.7359, 0.5326], ["N", 0.4804, 0.4546, 0.7922], ["Si", 0.8804, 0.8881, 0.8413], ["N", 0.4341, 0.8945, 0.7334], ["N", 0.1175, 0.6862, 0.79], ["N", 0.2521, 0.7532, 0.9481], ["N", 0.7787, 0.1063, 0.7023], ["N", 0.3342, 0.2885, 0.586], ["N", 0.0464, 0.1177, 0.6713], ["N", 0.1799, 0.1027, 0.9577], ["N", 0.1691, 0.9006, 0.6685], ["Si", 0.0751, 0.8136, 0.5685], ["Si", 0.6773, 0.9718, 0.8973], ["N", 0.806, 0.0078, 0.8669], ["Si", 0.3021, 0.2945, 0.8766], ["Si", 0.3494, 0.5249, 0.7752], ["Si", 0.2971, 0.6076, 0.5116], ["N", 0.8945, 0.858, 0.4489], ["Si", 0.9337, 0.9769, 0.7726], ["N", 0.1659, 0.3144, 0.8984], ["Si", 0.6581, 0.1635, 0.932], ["Si", 0.1865, 0.0489, 0.6593], ["N", 0.0277, 0.3736, 0.6941], ["N", 0.1357, 0.5879, 0.8828], ["N", 0.3624, 0.4888, 0.4879], ["Si", 0.705, 0.8823, 0.6473], ["Si", 0.8508, 0.4882, 0.5696], ["N", 0.0034, 0.581, 0.4622], ["Si", 0.8714, 0.1491, 0.8773], ["N", 0.8754, 0.2677, 0.8409], ["N", 0.4159, 0.4021, 0.8851], ["Si", 0.4424, 0.3181, 0.9298], ["N", 0.7136, 0.7199, 0.6651], ["N", 0.505, 0.7343, 0.9512], ["N", 0.6612, 0.9022, 0.5962], ["N", 0.9461, 0.4277, 0.902], ["N", 0.5321, 0.4089, 0.4412], ["Si", 0.9493, 0.2323, 0.7971], ["N", 0.818, 0.7479, 0.5927], ["N", 0.618, 0.7373, 0.7436], ["N", 0.6458, 0.2483, 0.763], ["N", 0.2906, 0.2662, 0.8252], ["N", 0.3718, 0.1918, 0.9077], ["Si", 0.9945, 0.26, 0.569], ["N", 0.6841, 0.7393, 0.8208], ["N", 0.8337, 0.3909, 0.9835], ["N", 0.5714, 0.0843, 0.8961], ["N", 0.3663, 0.9062, 0.4488], ["N", 0.7526, 0.6276, 0.4593], ["N", 0.0239, 0.012, 0.4895], ["N", 0.384, 0.912, 0.8973], ["Si", 0.3053, 0.3885, 0.6281], ["Si", 0.4605, 0.7464, 0.7304], ["Si", 0.3264, 0.1264, 0.8141], ["N", 0.2536, 0.026, 0.842], ["N", 0.1943, 0.9065, 0.757], ["N", 0.8765, 0.1721, 0.5638], ["N", 0.6099, 0.4796, 0.7114], ["Si", 0.7797, 0.6585, 0.8551], ["N", 0.2766, 0.0354, 0.5251], ["Si", 0.289, 0.9743, 0.573], ["Si", 0.4993, 0.9588, 0.776], ["Si", 0.6948, 0.6165, 0.5066], ["N", 0.9973, 0.2579, 0.9552], ["N", 0.2292, 0.134, 0.4607], ["Si", 0.1072, 0.8664, 0.7147], ["N", 0.4166, 0.9053, 0.5901], ["N", 0.0806, 0.1578, 0.8091], ["N", 0.2465, 0.2924, 0.6647], ["N", 0.2061, 0.4826, 0.609], ["Si", 0.1927, 0.6419, 0.8378], ["Si", 0.1504, 0.658, 0.9323], ["Si", 0.1013, 0.1876, 0.927], ["N", 0.0528, 0.7435, 0.6168], ["N", 0.5297, 0.1124, 0.5735], ["Si", 0.8664, 0.525, 0.4743], ["N", 0.9878, 0.9351, 0.582], ["Si", 0.3158, 0.9879, 0.7364], ["Si", 0.4399, 0.6162, 0.6425], ["N", 0.8441, 0.8343, 0.9673], ["N", 0.3779, 0.375, 0.9743], ["N", 0.1305, 0.7146, 0.7033], ["N", 0.4312, 0.4607, 0.6455], ["Si", 0.5347, 0.6423, 0.5546], ["Si", 0.5018, 0.4277, 0.4945], ["Si", 0.2015, 0.2054, 0.5863], ["N", 0.3957, 0.0743, 0.7743], ["N", 0.1568, 0.5744, 0.5323], ["Si", 0.3148, 0.2426, 0.7085], ["N", 0.2197, 0.8396, 0.5672], ["N", 0.026, 0.937, 0.82], ["N", 0.2147, 0.4975, 0.7464], ["N", 0.8822, 0.3969, 0.4463], ["Si", 0.3339, 0.8927, 0.8507], ["N", 0.3965, 0.9742, 0.9659], ["N", 0.8867, 0.7673, 0.8712], ["N", 0.3884, 0.6721, 0.5474]]}, "definitions": "The barrier for holes is the channel's valence edge less the insulator's, and that for electrons is the insulator's conduction edge less the channel's. By our own rule, the glass's valence edge passes over one filled level for every 20 anions, which in oxides usually puts it 0.2 to 0.7 eV under the highest, and with nitrogen can put it further. Its conduction edge passes over up to as many empty levels that are spread over fewer than ten atoms.", "notes_on_the_results": {"why_null": "Most of this design's stacks have no gap, so charge can cross their interfaces and pin the line-up. The mean barriers are left null, as are those of each stack with no gap."}, "run_times": ["r²SCAN and HSE06 on the channel's crystal in our DFT code (8 atoms): 227 s on 16 vCPUs (AMD EPYC).", "melt, quench and vibrations of the glass with PET-MAD, 6 runs (133 atoms): 1,193 to 2,616 s each on 4 vCPUs (AMD EPYC, Intel Xeon).", "r²SCAN relaxation of the glass in our DFT code, 4 runs (133 atoms): 79 to 290 s each on 16 vCPUs (AMD EPYC, Intel Xeon).", "levels of the glass in our DFT code, once with HSE06 and twice with dielectric-dependent PBE0, 4 runs (133 atoms): 159 to 554 s each on 16 vCPUs (AMD EPYC).", "r²SCAN relaxation of the glass in our DFT code, with no result, 2 runs: 426 to 489 s each on 16 vCPUs (AMD EPYC, Intel Xeon).", "melt and quench of the insulator on the channel with PET-MAD, 10 runs (262 atoms): 1,150 to 2,037 s each on 16 vCPUs (AMD EPYC).", "r²SCAN relaxation of the stack in our DFT code, 10 runs (262 atoms): 220 to 588 s each on 16 vCPUs (Intel Xeon)."]}